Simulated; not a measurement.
{"formula": "Ge2SiO6", "space_group": "C2/c", "property": "a calculation that gave no result", "of": {"calculation": "the vibrations' shifts with pressure"}, "method": {"name": "the vibrations' shifts with pressure, for the crystal as relaxed in r²SCAN", "program": "dft"}, "notes": ["The remaining notes are on the crystal's structure and ground state.", "The crystal's structure is within 0.1 Å of space group Ibam.", "The gap in r²SCAN is typically 20 to 30% too narrow, by our tests."], "structure": {"cell": {"a": 10.689, "b": 11.198, "c": 5.162, "beta": 118.77}, "sites": [["Ge", "8f", 0.2495, 0.0839, 0.378], ["Si", "4e", 0, 0.2509, 0.25], ["O", "8f", 0.0983, 0.3329, 0.537], ["O", "8f", 0.0989, 0.169, 0.1604], ["O", "8f", 0.2485, 0.0496, 0.7076]], "relaxed_in": "r²SCAN", "starting_structure": "a calculated one from the Alexandria database"}, "ground_state": {"method": "r²SCAN", "program": "dft", "energy_above_hull_meV_per_atom": 76, "magnetic_order": "none"}, "notes_on_the_results": {"notes": ["No shifts with pressure are given, since the cell shears or folds, by up to 5.2%."]}, "run_times": {"this_calculation": ["r²SCAN relaxation in a fixed cell, 5 runs (18 atoms, 144 k-points): from 6 s (1 step) to 28 s (9 steps) on 16 vCPUs (AMD EPYC), summing to 93 s."]}}